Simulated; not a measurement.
{"material": "amorphous Hf₀.₇Si₀.₃O₁.₄₅N₀.₃₆ on GaN", "family": "amorphous insulators on GaN and silicon carbide", "design": {"channel": "GaN", "host": "Hf", "guest": "Si", "share": 0.3, "nitrogen": 0.2}, "what": "one periodic stack of amorphous Hf₀.₇Si₀.₃O₁.₄₅N₀.₃₆ and GaN(0001), with two interfaces", "formula": "Ga120Hf28H18N136O65Si12", "method": "Quenched from the melt with the learned potential PET-MAD, and partly relaxed in r²SCAN with the channel's inner planes held. The barriers use this stack's line-up, HSE06 edges for the channel, and dielectric-dependent PBE0 edges for the vibrating glass. The channel is two mirrored halves, whose backs are capped with hydrogen and face each other across a gap.", "check_against_measurements": {"summary": "Barriers for holes were compared with 18 photoemission values from three groups, mostly of simple oxides on GaN. A change of insulator within one group's values was 0.63 eV off, against 1.03 eV for predicting no change, but among the metal oxides alone it was hardly better than predicting no change. Barriers for electrons failed the same check (1.6 eV off, no better than no change), and oxynitrides, the interface's own dipole and the other properties are unchecked.", "properties": {"barrier for holes": {"bar": "missed, with an error in a change of 0.63 eV, where 0.5 was allowed and predicting no change gives 1.03", "least_change_taken_as_resolved": "0.65 eV"}}, "failed": {"barrier for electrons": "an error in a change of 1.63 eV, against a bar of 0.50 and 1.60 for predicting no change"}}, "known_limit": "Against 12 measured cases on GaN and SiC, ten of this method's conduction edges were within about 0.8 eV, as often high as low. MgO's was about 3 eV too low, and that of an oxide of Al and Ti 1.5 eV too high. So a change in the barrier for electrons between insulators was no better than predicting none.", "caveats": ["By our own rule, a cell is partly crystallised if its cations' strongest Bragg peak is over half a perfect crystal's. Glassy ones have 0.15 to 0.4 of it, and some lie between.", "The hybrid's gaps of these glasses can miss those of real films by about 2 eV either way. Silica's is 9.9 eV against a measured 8.9 (Afanas'ev and Stesmans, 2000), and MgO's barriers on GaN are 2.3 eV for holes and 0.1 for electrons, against a measured 1.2 and 2.8 (Supardan and colleagues, 2019)."], "against_photoemission": "This very pair wasn't compared. In the check's HfO₂ on GaN, the barrier for holes is 0.31 eV above the median of 2 series of measurements (whose values span 1.3 eV). Nitrogen moves the valence edge, and this design may miss by another amount.", "quench_ps": 13.8, "partly_crystallised": false, "strongest_bragg_peak_of_the_cations": 0.243, "barriers_ev": {"electrons": 1.744, "holes": 0.374}, "r2scan_gap_at_one_k_point_ev": 2.191, "largest_force_left_ev_angstrom": 0.113, "structure_from_learned_potential": {"lattice_angstrom": [[9.567, 5.524, 0.0], [-9.567, 5.524, 0.0], [0.0, 0.0, 46.954]], "sites_fractional": [["Ga", 0.9979, 0.5015, 0.5958], ["Ga", 0.1648, 0.8342, 0.5954], ["Ga", 0.0028, 0.9992, 0.5996], ["Ga", 0.1673, 0.334, 0.598], ["Ga", 0.3336, 0.6668, 0.5936], ["Ga", 0.3323, 0.1695, 0.5993], ["Ga", 0.5032, 0.5023, 0.5975], ["Ga", 0.6659, 0.8385, 0.5979], ["Ga", 0.4982, 0.0064, 0.5966], ["Ga", 0.6651, 0.3347, 0.5978], ["Ga", 0.8313, 0.6695, 0.5962], ["Ga", 0.8327, 0.1683, 0.5984], ["N", 0.1643, 0.666, 0.5827], ["N", 0.3311, 0.0028, 0.5836], ["N", 0.1646, 0.1673, 0.5847], ["N", 0.3338, 0.4974, 0.5835], ["N", 0.4988, 0.8384, 0.5834], ["N", 0.4992, 0.3348, 0.5839], ["N", 0.6651, 0.6716, 0.5837], ["N", 0.8382, 0.0041, 0.5851], ["N", 0.6688, 0.1695, 0.5837], ["N", 0.8321, 0.5012, 0.5828], ["N", 0.9987, 0.8352, 0.5831], ["N", 0.0005, 0.3345, 0.5848], ["Ga", 0.1658, 0.6664, 0.5414], ["Ga", 0.3334, 0.001, 0.5421], ["Ga", 0.1664, 0.1662, 0.5429], ["Ga", 0.3335, 0.4985, 0.5419], ["Ga", 0.5008, 0.8349, 0.5419], ["Ga", 0.4998, 0.3333, 0.5425], ["Ga", 0.6662, 0.6673, 0.5422], ["Ga", 0.8348, 0.0008, 0.543], ["Ga", 0.6675, 0.1675, 0.5422], ["Ga", 0.8327, 0.4998, 0.5418], ["Ga", 0.9995, 0.834, 0.5419], ["Ga", 0.0001, 0.333, 0.5425], ["N", 0.0, 0.5, 0.5286], ["N", 0.1667, 0.8333, 0.5286], ["N", 0.0, 0.0, 0.5286], ["N", 0.1667, 0.3333, 0.5286], ["N", 0.3333, 0.6667, 0.5286], ["N", 0.3333, 0.1667, 0.5286], ["N", 0.5, 0.5, 0.5286], ["N", 0.6667, 0.8333, 0.5286], ["N", 0.5, 0.0, 0.5286], ["N", 0.6667, 0.3333, 0.5286], ["N", 0.8333, 0.6667, 0.5286], ["N", 0.8333, 0.1667, 0.5286], ["Ga", 0.0, 0.5, 0.4869], ["Ga", 0.1667, 0.8333, 0.4869], ["Ga", 0.0, 0.0, 0.4869], ["Ga", 0.1667, 0.3333, 0.4869], ["Ga", 0.3333, 0.6667, 0.4869], ["Ga", 0.3333, 0.1667, 0.4869], ["Ga", 0.5, 0.5, 0.4869], ["Ga", 0.6667, 0.8333, 0.4869], ["Ga", 0.5, 0.0, 0.4869], ["Ga", 0.6667, 0.3333, 0.4869], ["Ga", 0.8333, 0.6667, 0.4869], ["Ga", 0.8333, 0.1667, 0.4869], ["N", 0.1667, 0.6667, 0.4733], ["N", 0.3333, 1.0, 0.4733], ["N", 0.1667, 0.1667, 0.4733], ["N", 0.3333, 0.5, 0.4733], ["N", 0.5, 0.8333, 0.4733], ["N", 0.5, 0.3333, 0.4733], ["N", 0.6667, 0.6667, 0.4733], ["N", 0.8333, 1.0, 0.4733], ["N", 0.6667, 0.1667, 0.4733], ["N", 0.8333, 0.5, 0.4733], ["N", 0.0, 0.8333, 0.4733], ["N", 1.0, 0.3333, 0.4733], ["Ga", 0.1667, 0.6667, 0.4316], ["Ga", 0.3333, 1.0, 0.4316], ["Ga", 0.1667, 0.1667, 0.4316], ["Ga", 0.3333, 0.5, 0.4316], ["Ga", 0.5, 0.8333, 0.4316], ["Ga", 0.5, 0.3333, 0.4316], ["Ga", 0.6667, 0.6667, 0.4316], ["Ga", 0.8333, 1.0, 0.4316], ["Ga", 0.6667, 0.1667, 0.4316], ["Ga", 0.8333, 0.5, 0.4316], ["Ga", 0.0, 0.8333, 0.4316], ["Ga", 1.0, 0.3333, 0.4316], ["N", 0.0, 0.5, 0.418], ["N", 0.1667, 0.8333, 0.418], ["N", 0.0, 0.0, 0.418], ["N", 0.1667, 0.3333, 0.418], ["N", 0.3333, 0.6667, 0.418], ["N", 0.3333, 0.1667, 0.418], ["N", 0.5, 0.5, 0.418], ["N", 0.6667, 0.8333, 0.418], ["N", 0.5, 0.0, 0.418], ["N", 0.6667, 0.3333, 0.418], ["N", 0.8333, 0.6667, 0.418], ["N", 0.8333, 0.1667, 0.418], ["Ga", 0.0, 0.5, 0.3763], ["Ga", 0.1667, 0.8333, 0.3763], ["Ga", 0.0, 0.0, 0.3763], ["Ga", 0.1667, 0.3333, 0.3763], ["Ga", 0.3333, 0.6667, 0.3763], ["Ga", 0.3333, 0.1667, 0.3763], ["Ga", 0.5, 0.5, 0.3763], ["Ga", 0.6667, 0.8333, 0.3763], ["Ga", 0.5, 0.0, 0.3763], ["Ga", 0.6667, 0.3333, 0.3763], ["Ga", 0.8333, 0.6667, 0.3763], ["Ga", 0.8333, 0.1667, 0.3763], ["N", 0.1667, 0.6667, 0.3627], ["N", 0.3333, 1.0, 0.3627], ["N", 0.1667, 0.1667, 0.3627], ["N", 0.3333, 0.5, 0.3627], ["N", 0.5, 0.8333, 0.3627], ["N", 0.5, 0.3333, 0.3627], ["N", 0.6667, 0.6667, 0.3627], ["N", 0.8333, 1.0, 0.3627], ["N", 0.6667, 0.1667, 0.3627], ["N", 0.8333, 0.5, 0.3627], ["N", 0.0, 0.8333, 0.3627], ["N", 1.0, 0.3333, 0.3627], ["H", 0.3333, 1.0, 0.3409], ["H", 0.1667, 0.1667, 0.3409], ["H", 0.3333, 0.5, 0.3409], ["H", 0.5, 0.8333, 0.3409], ["H", 0.6667, 0.6667, 0.3409], ["H", 0.6667, 0.1667, 0.3409], ["H", 0.8333, 0.5, 0.3409], ["H", 0.0, 0.8333, 0.3409], ["H", 1.0, 0.3333, 0.3409], ["Ga", 0.0131, 0.5006, 0.9996], ["Ga", 0.1617, 0.8356, 0.0024], ["Ga", 0.99, 0.987, 0.0021], ["Ga", 0.1809, 0.3303, 0.0015], ["Ga", 0.3342, 0.6726, 0.9995], ["Ga", 0.3306, 0.1788, 0.0019], ["Ga", 0.4837, 0.4827, 0.0004], ["Ga", 0.6626, 0.8296, 0.9996], ["Ga", 0.4921, 0.0011, 0.9966], ["Ga", 0.6683, 0.3254, 0.9996], ["Ga", 0.8301, 0.6562, 0.9967], ["Ga", 0.8377, 0.1618, 0.0009], ["N", 0.1693, 0.6706, 0.0139], ["N", 0.3329, 0.008, 0.0132], ["N", 0.1552, 0.1544, 0.0156], ["N", 0.3331, 0.5085, 0.0148], ["N", 0.4991, 0.8382, 0.0125], ["N", 0.5085, 0.3318, 0.0149], ["N", 0.6591, 0.6563, 0.0109], ["N", 0.826, 0.9924, 0.015], ["N", 0.6659, 0.1589, 0.0123], ["N", 0.838, 0.4934, 0.0118], ["N", 0.9889, 0.8202, 0.0149], ["N", 0.0089, 0.3317, 0.0127], ["Ga", 0.1672, 0.6668, 0.0554], ["Ga", 0.3345, 0.0015, 0.0551], ["Ga", 0.1648, 0.1647, 0.0564], ["Ga", 0.3337, 0.502, 0.0559], ["Ga", 0.5002, 0.8346, 0.0545], ["Ga", 0.502, 0.3335, 0.056], ["Ga", 0.6664, 0.6655, 0.054], ["Ga", 0.8322, 0.9989, 0.0558], ["Ga", 0.6658, 0.165, 0.0545], ["Ga", 0.8341, 0.4998, 0.0543], ["Ga", 0.998, 0.8311, 0.0557], ["Ga", 0.0013, 0.3334, 0.055], ["N", 0.0, 0.5, 0.0689], ["N", 0.1667, 0.8333, 0.0689], ["N", 0.0, 0.0, 0.0689], ["N", 0.1667, 0.3333, 0.0689], ["N", 0.3333, 0.6667, 0.0689], ["N", 0.3333, 0.1667, 0.0689], ["N", 0.5, 0.5, 0.0689], ["N", 0.6667, 0.8333, 0.0689], ["N", 0.5, 0.0, 0.0689], ["N", 0.6667, 0.3333, 0.0689], ["N", 0.8333, 0.6667, 0.0689], ["N", 0.8333, 0.1667, 0.0689], ["Ga", 0.0, 0.5, 0.1106], ["Ga", 0.1667, 0.8333, 0.1106], ["Ga", 0.0, 0.0, 0.1106], ["Ga", 0.1667, 0.3333, 0.1106], ["Ga", 0.3333, 0.6667, 0.1106], ["Ga", 0.3333, 0.1667, 0.1106], ["Ga", 0.5, 0.5, 0.1106], ["Ga", 0.6667, 0.8333, 0.1106], ["Ga", 0.5, 0.0, 0.1106], ["Ga", 0.6667, 0.3333, 0.1106], ["Ga", 0.8333, 0.6667, 0.1106], ["Ga", 0.8333, 0.1667, 0.1106], ["N", 0.1667, 0.6667, 0.1243], ["N", 0.3333, 1.0, 0.1243], ["N", 0.1667, 0.1667, 0.1243], ["N", 0.3333, 0.5, 0.1243], ["N", 0.5, 0.8333, 0.1243], ["N", 0.5, 0.3333, 0.1243], ["N", 0.6667, 0.6667, 0.1243], ["N", 0.8333, 1.0, 0.1243], ["N", 0.6667, 0.1667, 0.1243], ["N", 0.8333, 0.5, 0.1243], ["N", 0.0, 0.8333, 0.1243], ["N", 1.0, 0.3333, 0.1243], ["Ga", 0.1667, 0.6667, 0.1659], ["Ga", 0.3333, 1.0, 0.1659], ["Ga", 0.1667, 0.1667, 0.1659], ["Ga", 0.3333, 0.5, 0.1659], ["Ga", 0.5, 0.8333, 0.1659], ["Ga", 0.5, 0.3333, 0.1659], ["Ga", 0.6667, 0.6667, 0.1659], ["Ga", 0.8333, 1.0, 0.1659], ["Ga", 0.6667, 0.1667, 0.1659], ["Ga", 0.8333, 0.5, 0.1659], ["Ga", 0.0, 0.8333, 0.1659], ["Ga", 1.0, 0.3333, 0.1659], ["N", 0.0, 0.5, 0.1796], ["N", 0.1667, 0.8333, 0.1796], ["N", 0.0, 0.0, 0.1796], ["N", 0.1667, 0.3333, 0.1796], ["N", 0.3333, 0.6667, 0.1796], ["N", 0.3333, 0.1667, 0.1796], ["N", 0.5, 0.5, 0.1796], ["N", 0.6667, 0.8333, 0.1796], ["N", 0.5, 0.0, 0.1796], ["N", 0.6667, 0.3333, 0.1796], ["N", 0.8333, 0.6667, 0.1796], ["N", 0.8333, 0.1667, 0.1796], ["Ga", 0.0, 0.5, 0.2213], ["Ga", 0.1667, 0.8333, 0.2213], ["Ga", 0.0, 0.0, 0.2213], ["Ga", 0.1667, 0.3333, 0.2213], ["Ga", 0.3333, 0.6667, 0.2213], ["Ga", 0.3333, 0.1667, 0.2213], ["Ga", 0.5, 0.5, 0.2213], ["Ga", 0.6667, 0.8333, 0.2213], ["Ga", 0.5, 0.0, 0.2213], ["Ga", 0.6667, 0.3333, 0.2213], ["Ga", 0.8333, 0.6667, 0.2213], ["Ga", 0.8333, 0.1667, 0.2213], ["N", 0.1667, 0.6667, 0.2349], ["N", 0.3333, 1.0, 0.2349], ["N", 0.1667, 0.1667, 0.2349], ["N", 0.3333, 0.5, 0.2349], ["N", 0.5, 0.8333, 0.2349], ["N", 0.5, 0.3333, 0.2349], ["N", 0.6667, 0.6667, 0.2349], ["N", 0.8333, 1.0, 0.2349], ["N", 0.6667, 0.1667, 0.2349], ["N", 0.8333, 0.5, 0.2349], ["N", 0.0, 0.8333, 0.2349], ["N", 1.0, 0.3333, 0.2349], ["H", 0.3333, 1.0, 0.2566], ["H", 0.1667, 0.1667, 0.2566], ["H", 0.3333, 0.5, 0.2566], ["H", 0.5, 0.8333, 0.2566], ["H", 0.6667, 0.6667, 0.2566], ["H", 0.6667, 0.1667, 0.2566], ["H", 0.8333, 0.5, 0.2566], ["H", 0.0, 0.8333, 0.2566], ["H", 1.0, 0.3333, 0.2566], ["O", 0.8302, 0.18, 0.6395], ["O", 0.1051, 0.7538, 0.7435], ["O", 0.4008, 0.4011, 0.7359], ["Hf", 0.2494, 0.743, 0.6613], ["N", 0.3297, 0.3307, 0.9749], ["N", 0.7405, 0.3681, 0.9041], ["Si", 0.8273, 0.4995, 0.6464], ["Hf", 0.5534, 0.1894, 0.9211], ["N", 0.1276, 0.7687, 0.6903], ["Hf", 0.992, 0.325, 0.664], ["Si", 0.4063, 0.3263, 0.7071], ["N", 0.8201, 0.6293, 0.9553], ["Hf", 0.8248, 0.8081, 0.9387], ["Hf", 0.778, 0.0347, 0.7749], ["N", 0.0222, 0.5356, 0.9007], ["O", 0.1596, 0.5377, 0.7458], ["O", 0.3227, 0.5021, 0.7802], ["Hf", 0.5228, 0.862, 0.9353], ["Si", 0.4016, 0.4173, 0.7705], ["Hf", 0.9985, 0.2498, 0.8261], ["N", 0.5704, 0.4042, 0.692], ["O", 0.8716, 0.77, 0.7513], ["O", 0.5753, 0.7295, 0.7417], ["Hf", 0.6857, 0.7013, 0.7693], ["O", 0.2496, 0.9263, 0.8086], ["Hf", 0.7633, 0.0516, 0.8796], ["O", 0.1624, 0.3988, 0.8497], ["N", 0.8322, 0.653, 0.6361], ["O", 0.6642, 0.876, 0.6354], ["O", 0.2314, 0.8081, 0.9171], ["O", 0.1805, 0.5448, 0.6795], ["Si", 0.0214, 0.8046, 0.7639], ["O", 0.8415, 0.6222, 0.8741], ["Hf", 0.215, 0.0905, 0.8008], ["O", 0.3289, 0.1784, 0.8367], ["O", 0.5074, 0.6427, 0.6865], ["O", 0.6415, 0.0209, 0.7441], ["O", 0.4445, 0.8432, 0.6749], ["O", 0.5621, 0.5094, 0.7811], ["O", 0.9657, 0.4834, 0.6372], ["O", 0.1632, 0.3379, 0.6393], ["O", 0.4994, 0.3616, 0.9182], ["O", 0.6179, 0.0478, 0.9091], ["O", 0.6764, 0.3086, 0.9594], ["O", 0.0583, 0.3876, 0.7945], ["Si", 0.8893, 0.3687, 0.8907], ["Si", 0.1847, 0.523, 0.7798], ["Hf", 0.3015, 0.4151, 0.8749], ["N", 0.4029, 0.9356, 0.725], ["O", 0.9955, 0.1611, 0.683], ["O", 0.3433, 0.6922, 0.9593], ["Si", 0.2806, 0.9311, 0.9425], ["O", 0.3096, 0.09, 0.9327], ["Hf", 0.226, 0.944, 0.7198], ["O", 0.8361, 0.5424, 0.6803], ["N", 0.8381, 0.9925, 0.9138], ["O", 0.8656, 0.1639, 0.9627], ["O", 0.9515, 0.0889, 0.8623], ["O", 0.3356, 0.2596, 0.7809], ["O", 0.5073, 0.528, 0.6375], ["O", 0.2072, 0.6648, 0.7962], ["Hf", 0.5172, 0.8259, 0.7151], ["Hf", 0.2193, 0.6032, 0.9246], ["O", 0.0297, 0.9839, 0.6394], ["O", 0.8092, 0.1489, 0.8078], ["Hf", 0.0449, 0.7264, 0.8827], ["O", 0.6425, 0.8537, 0.8682], ["N", 0.6213, 0.1516, 0.6915], ["O", 0.7011, 0.9421, 0.6954], ["O", 0.0721, 0.976, 0.6939], ["Hf", 0.9946, 0.8089, 0.6632], ["O", 0.0835, 0.1691, 0.9289], ["Si", 0.5572, 0.0907, 0.7263], ["O", 0.4517, 0.1382, 0.8829], ["Si", 0.9222, 0.1446, 0.9333], ["N", 0.421, 0.7117, 0.9037], ["N", 0.4521, 0.9875, 0.9547], ["O", 0.6514, 0.824, 0.9592], ["Si", 0.15, 0.7598, 0.8118], ["N", 0.5073, 0.5489, 0.8674], ["O", 0.869, 0.5078, 0.737], ["Hf", 0.0382, 0.035, 0.8931], ["O", 0.3148, 0.6447, 0.6324], ["O", 0.1097, 0.7131, 0.8447], ["O", 0.1519, 0.81, 0.6346], ["O", 0.911, 0.0499, 0.745], ["O", 0.6621, 0.6874, 0.9081], ["Hf", 0.8958, 0.983, 0.7066], ["O", 0.156, 0.8614, 0.9647], ["Hf", 0.5053, 0.2092, 0.6621], ["Si", 0.3129, 0.1158, 0.8678], ["O", 0.0589, 0.1231, 0.8087], ["O", 0.9191, 0.3744, 0.6974], ["O", 0.7169, 0.8561, 0.7932], ["O", 0.9736, 0.8417, 0.9082], ["O", 0.2571, 0.4343, 0.9159], ["O", 0.2533, 0.2145, 0.8858], ["Hf", 0.8528, 0.4746, 0.9425], ["O", 0.8577, 0.274, 0.8617], ["O", 0.948, 0.9501, 0.9649], ["O", 0.597, 0.2373, 0.7416], ["O", 0.136, 0.9743, 0.7596], ["N", 0.6749, 0.357, 0.638], ["Hf", 0.1862, 0.1541, 0.6668], ["O", 0.0048, 0.7383, 0.7953], ["O", 0.9129, 0.2586, 0.9119], ["N", 0.3363, 0.1518, 0.699], ["O", 0.5106, 0.0472, 0.636], ["O", 0.1666, 0.9668, 0.8725], ["N", 0.3329, 0.1768, 0.6388], ["Hf", 0.7304, 0.3687, 0.7115], ["Hf", 0.6589, 0.6, 0.6707], ["Hf", 0.0505, 0.5772, 0.7186], ["O", 0.819, 0.7824, 0.6865], ["Hf", 0.6536, 0.514, 0.8905], ["O", 0.0384, 0.5093, 0.9593], ["Si", 0.5516, 0.7047, 0.8849], ["Hf", 0.645, 0.011, 0.6592], ["O", 0.297, 0.3532, 0.686], ["Hf", 0.3029, 0.2775, 0.9338], ["Hf", 0.3464, 0.5228, 0.6608]]}, "structure_after_r2scan": {"lattice_angstrom": [[9.567, 5.524, 0.0], [-9.567, 5.524, 0.0], [0.0, 0.0, 46.954]], "sites_fractional": [["Ga", 0.9983, 0.5027, 0.596], ["Ga", 0.1651, 0.8351, 0.5958], ["Ga", 0.004, 0.0009, 0.6002], ["Ga", 0.1683, 0.3358, 0.5985], ["Ga", 0.3339, 0.6685, 0.5942], ["Ga", 0.333, 0.1709, 0.5998], ["Ga", 0.5038, 0.5043, 0.598], ["Ga", 0.6666, 0.8401, 0.598], ["Ga", 0.4986, 0.0076, 0.5969], ["Ga", 0.666, 0.3366, 0.598], ["Ga", 0.8322, 0.6718, 0.5964], ["Ga", 0.8334, 0.1694, 0.5986], ["N", 0.1647, 0.6672, 0.5829], ["N", 0.3314, 0.0038, 0.5839], ["N", 0.1655, 0.1692, 0.585], ["N", 0.3344, 0.4994, 0.5839], ["N", 0.4993, 0.8397, 0.5836], ["N", 0.4999, 0.3367, 0.5841], ["N", 0.6655, 0.6729, 0.5839], ["N", 0.8393, 0.0056, 0.5852], ["N", 0.6694, 0.1707, 0.5839], ["N", 0.8331, 0.5031, 0.5829], ["N", 0.0, 0.8372, 0.5834], ["N", 0.0012, 0.3358, 0.585], ["Ga", 0.1659, 0.6667, 0.5416], ["Ga", 0.3334, 0.0012, 0.5424], ["Ga", 0.1664, 0.1664, 0.5432], ["Ga", 0.3335, 0.4987, 0.5422], ["Ga", 0.5008, 0.835, 0.5421], ["Ga", 0.4997, 0.3336, 0.5427], ["Ga", 0.6662, 0.6674, 0.5424], ["Ga", 0.8351, 0.001, 0.5431], ["Ga", 0.6675, 0.1676, 0.5424], ["Ga", 0.8327, 0.5001, 0.5419], ["Ga", 0.9997, 0.8343, 0.5421], ["Ga", 0.0002, 0.3331, 0.5426], ["N", 0.0, 0.5, 0.5286], ["N", 0.1667, 0.8333, 0.5286], ["N", 0.0, 0.0, 0.5286], ["N", 0.1667, 0.3333, 0.5286], ["N", 0.3333, 0.6667, 0.5286], ["N", 0.3333, 0.1667, 0.5286], ["N", 0.5, 0.5, 0.5286], ["N", 0.6667, 0.8333, 0.5286], ["N", 0.5, 0.0, 0.5286], ["N", 0.6667, 0.3333, 0.5286], ["N", 0.8333, 0.6667, 0.5286], ["N", 0.8333, 0.1667, 0.5286], ["Ga", 0.0, 0.5, 0.4869], ["Ga", 0.1667, 0.8333, 0.4869], ["Ga", 0.0, 0.0, 0.4869], ["Ga", 0.1667, 0.3333, 0.4869], ["Ga", 0.3333, 0.6667, 0.4869], ["Ga", 0.3333, 0.1667, 0.4869], ["Ga", 0.5, 0.5, 0.4869], ["Ga", 0.6667, 0.8333, 0.4869], ["Ga", 0.5, 0.0, 0.4869], ["Ga", 0.6667, 0.3333, 0.4869], ["Ga", 0.8333, 0.6667, 0.4869], ["Ga", 0.8333, 0.1667, 0.4869], ["N", 0.1667, 0.6667, 0.4733], ["N", 0.3333, 1.0, 0.4733], ["N", 0.1667, 0.1667, 0.4733], ["N", 0.3333, 0.5, 0.4733], ["N", 0.5, 0.8333, 0.4733], ["N", 0.5, 0.3333, 0.4733], ["N", 0.6667, 0.6667, 0.4733], ["N", 0.8333, 1.0, 0.4733], ["N", 0.6667, 0.1667, 0.4733], ["N", 0.8333, 0.5, 0.4733], ["N", 0.0, 0.8333, 0.4733], ["N", 1.0, 0.3333, 0.4733], ["Ga", 0.1667, 0.6667, 0.4316], ["Ga", 0.3333, 1.0, 0.4316], ["Ga", 0.1667, 0.1667, 0.4316], ["Ga", 0.3333, 0.5, 0.4316], ["Ga", 0.5, 0.8333, 0.4316], ["Ga", 0.5, 0.3333, 0.4316], ["Ga", 0.6667, 0.6667, 0.4316], ["Ga", 0.8333, 1.0, 0.4316], ["Ga", 0.6667, 0.1667, 0.4316], ["Ga", 0.8333, 0.5, 0.4316], ["Ga", 0.0, 0.8333, 0.4316], ["Ga", 1.0, 0.3333, 0.4316], ["N", 0.0, 0.5, 0.418], ["N", 0.1667, 0.8333, 0.418], ["N", 0.0, 0.0, 0.418], ["N", 0.1667, 0.3333, 0.418], ["N", 0.3333, 0.6667, 0.418], ["N", 0.3333, 0.1667, 0.418], ["N", 0.5, 0.5, 0.418], ["N", 0.6667, 0.8333, 0.418], ["N", 0.5, 0.0, 0.418], ["N", 0.6667, 0.3333, 0.418], ["N", 0.8333, 0.6667, 0.418], ["N", 0.8333, 0.1667, 0.418], ["Ga", 0.0, 0.5, 0.3763], ["Ga", 0.1667, 0.8333, 0.3763], ["Ga", 0.0, 0.0, 0.3763], ["Ga", 0.1667, 0.3333, 0.3763], ["Ga", 0.3333, 0.6667, 0.3763], ["Ga", 0.3333, 0.1667, 0.3763], ["Ga", 0.5, 0.5, 0.3763], ["Ga", 0.6667, 0.8333, 0.3763], ["Ga", 0.5, 0.0, 0.3763], ["Ga", 0.6667, 0.3333, 0.3763], ["Ga", 0.8333, 0.6667, 0.3763], ["Ga", 0.8333, 0.1667, 0.3763], ["N", 0.1667, 0.6667, 0.3627], ["N", 0.3333, 1.0, 0.3627], ["N", 0.1667, 0.1667, 0.3627], ["N", 0.3333, 0.5, 0.3627], ["N", 0.5, 0.8333, 0.3627], ["N", 0.5, 0.3333, 0.3627], ["N", 0.6667, 0.6667, 0.3627], ["N", 0.8333, 1.0, 0.3627], ["N", 0.6667, 0.1667, 0.3627], ["N", 0.8333, 0.5, 0.3627], ["N", 0.0, 0.8333, 0.3627], ["N", 1.0, 0.3333, 0.3627], ["H", 0.3333, 1.0, 0.3409], ["H", 0.1667, 0.1667, 0.3409], ["H", 0.3333, 0.5, 0.3409], ["H", 0.5, 0.8333, 0.3409], ["H", 0.6667, 0.6667, 0.3409], ["H", 0.6667, 0.1667, 0.3409], ["H", 0.8333, 0.5, 0.3409], ["H", 0.0, 0.8333, 0.3409], ["H", 1.0, 0.3333, 0.3409], ["Ga", 0.0074, 0.4971, 0.0012], ["Ga", 0.1655, 0.8364, 0.0013], ["Ga", 0.9935, 0.9897, 0.0019], ["Ga", 0.1835, 0.3319, 0.0009], ["Ga", 0.33, 0.6655, 0.9986], ["Ga", 0.3325, 0.1796, 0.0007], ["Ga", 0.4844, 0.4831, 0.0], ["Ga", 0.6635, 0.8281, 0.9998], ["Ga", 0.4959, 0.9986, 0.9962], ["Ga", 0.6688, 0.3261, 0.999], ["Ga", 0.8314, 0.6573, 0.9979], ["Ga", 0.8397, 0.1628, 0.0004], ["N", 0.1685, 0.6696, 0.0138], ["N", 0.3369, 0.0089, 0.0125], ["N", 0.1589, 0.1563, 0.0153], ["N", 0.3341, 0.5066, 0.0153], ["N", 0.4975, 0.8334, 0.0119], ["N", 0.5089, 0.3315, 0.0145], ["N", 0.66, 0.6564, 0.0114], ["N", 0.8279, 0.9929, 0.0147], ["N", 0.668, 0.1598, 0.0119], ["N", 0.8345, 0.4928, 0.0131], ["N", 0.9939, 0.8231, 0.0146], ["N", 0.0093, 0.3291, 0.0132], ["Ga", 0.1675, 0.6672, 0.0552], ["Ga", 0.3349, 0.002, 0.0545], ["Ga", 0.1654, 0.1651, 0.0561], ["Ga", 0.3336, 0.5018, 0.056], ["Ga", 0.4994, 0.8336, 0.0541], ["Ga", 0.5018, 0.3333, 0.0557], ["Ga", 0.6659, 0.6651, 0.0541], ["Ga", 0.8323, 0.999, 0.0556], ["Ga", 0.666, 0.1652, 0.0542], ["Ga", 0.833, 0.4993, 0.0547], ["Ga", 0.9988, 0.8314, 0.0555], ["Ga", 0.0016, 0.3326, 0.055], ["N", 0.0, 0.5, 0.0689], ["N", 0.1667, 0.8333, 0.0689], ["N", 0.0, 0.0, 0.0689], ["N", 0.1667, 0.3333, 0.0689], ["N", 0.3333, 0.6667, 0.0689], ["N", 0.3333, 0.1667, 0.0689], ["N", 0.5, 0.5, 0.0689], ["N", 0.6667, 0.8333, 0.0689], ["N", 0.5, 0.0, 0.0689], ["N", 0.6667, 0.3333, 0.0689], ["N", 0.8333, 0.6667, 0.0689], ["N", 0.8333, 0.1667, 0.0689], ["Ga", 0.0, 0.5, 0.1106], ["Ga", 0.1667, 0.8333, 0.1106], ["Ga", 0.0, 0.0, 0.1106], ["Ga", 0.1667, 0.3333, 0.1106], ["Ga", 0.3333, 0.6667, 0.1106], ["Ga", 0.3333, 0.1667, 0.1106], ["Ga", 0.5, 0.5, 0.1106], ["Ga", 0.6667, 0.8333, 0.1106], ["Ga", 0.5, 0.0, 0.1106], ["Ga", 0.6667, 0.3333, 0.1106], ["Ga", 0.8333, 0.6667, 0.1106], ["Ga", 0.8333, 0.1667, 0.1106], ["N", 0.1667, 0.6667, 0.1243], ["N", 0.3333, 1.0, 0.1243], ["N", 0.1667, 0.1667, 0.1243], ["N", 0.3333, 0.5, 0.1243], ["N", 0.5, 0.8333, 0.1243], ["N", 0.5, 0.3333, 0.1243], ["N", 0.6667, 0.6667, 0.1243], ["N", 0.8333, 1.0, 0.1243], ["N", 0.6667, 0.1667, 0.1243], ["N", 0.8333, 0.5, 0.1243], ["N", 0.0, 0.8333, 0.1243], ["N", 1.0, 0.3333, 0.1243], ["Ga", 0.1667, 0.6667, 0.1659], ["Ga", 0.3333, 1.0, 0.1659], ["Ga", 0.1667, 0.1667, 0.1659], ["Ga", 0.3333, 0.5, 0.1659], ["Ga", 0.5, 0.8333, 0.1659], ["Ga", 0.5, 0.3333, 0.1659], ["Ga", 0.6667, 0.6667, 0.1659], ["Ga", 0.8333, 1.0, 0.1659], ["Ga", 0.6667, 0.1667, 0.1659], ["Ga", 0.8333, 0.5, 0.1659], ["Ga", 0.0, 0.8333, 0.1659], ["Ga", 1.0, 0.3333, 0.1659], ["N", 0.0, 0.5, 0.1796], ["N", 0.1667, 0.8333, 0.1796], ["N", 0.0, 0.0, 0.1796], ["N", 0.1667, 0.3333, 0.1796], ["N", 0.3333, 0.6667, 0.1796], ["N", 0.3333, 0.1667, 0.1796], ["N", 0.5, 0.5, 0.1796], ["N", 0.6667, 0.8333, 0.1796], ["N", 0.5, 0.0, 0.1796], ["N", 0.6667, 0.3333, 0.1796], ["N", 0.8333, 0.6667, 0.1796], ["N", 0.8333, 0.1667, 0.1796], ["Ga", 0.0, 0.5, 0.2213], ["Ga", 0.1667, 0.8333, 0.2213], ["Ga", 0.0, 0.0, 0.2213], ["Ga", 0.1667, 0.3333, 0.2213], ["Ga", 0.3333, 0.6667, 0.2213], ["Ga", 0.3333, 0.1667, 0.2213], ["Ga", 0.5, 0.5, 0.2213], ["Ga", 0.6667, 0.8333, 0.2213], ["Ga", 0.5, 0.0, 0.2213], ["Ga", 0.6667, 0.3333, 0.2213], ["Ga", 0.8333, 0.6667, 0.2213], ["Ga", 0.8333, 0.1667, 0.2213], ["N", 0.1667, 0.6667, 0.2349], ["N", 0.3333, 1.0, 0.2349], ["N", 0.1667, 0.1667, 0.2349], ["N", 0.3333, 0.5, 0.2349], ["N", 0.5, 0.8333, 0.2349], ["N", 0.5, 0.3333, 0.2349], ["N", 0.6667, 0.6667, 0.2349], ["N", 0.8333, 1.0, 0.2349], ["N", 0.6667, 0.1667, 0.2349], ["N", 0.8333, 0.5, 0.2349], ["N", 0.0, 0.8333, 0.2349], ["N", 1.0, 0.3333, 0.2349], ["H", 0.3333, 1.0, 0.2566], ["H", 0.1667, 0.1667, 0.2566], ["H", 0.3333, 0.5, 0.2566], ["H", 0.5, 0.8333, 0.2566], ["H", 0.6667, 0.6667, 0.2566], ["H", 0.6667, 0.1667, 0.2566], ["H", 0.8333, 0.5, 0.2566], ["H", 0.0, 0.8333, 0.2566], ["H", 1.0, 0.3333, 0.2566], ["O", 0.8323, 0.182, 0.6397], ["O", 0.1089, 0.76, 0.7443], ["O", 0.4051, 0.4043, 0.7367], ["Hf", 0.2549, 0.7509, 0.662], ["N", 0.3337, 0.3358, 0.9739], ["N", 0.7569, 0.3831, 0.902], ["Si", 0.8296, 0.5042, 0.6464], ["Hf", 0.5671, 0.2066, 0.9189], ["N", 0.1304, 0.7736, 0.691], ["Hf", 0.9935, 0.3275, 0.664], ["Si", 0.4109, 0.3322, 0.7075], ["N", 0.8253, 0.6366, 0.957], ["Hf", 0.8381, 0.8135, 0.9395], ["Hf", 0.7775, 0.0408, 0.7751], ["N", 0.0435, 0.5486, 0.9015], ["O", 0.1787, 0.5595, 0.7465], ["O", 0.3391, 0.5174, 0.7805], ["Hf", 0.5846, 0.9068, 0.9318], ["Si", 0.4142, 0.4288, 0.771], ["Hf", 0.0155, 0.2716, 0.8254], ["N", 0.5745, 0.4104, 0.6924], ["O", 0.8844, 0.7744, 0.7584], ["O", 0.6008, 0.7446, 0.7411], ["Hf", 0.6955, 0.7141, 0.772], ["O", 0.2814, 0.9557, 0.8135], ["Hf", 0.7839, 0.071, 0.8769], ["O", 0.1902, 0.4092, 0.8481], ["N", 0.8342, 0.6578, 0.6363], ["O", 0.6651, 0.8768, 0.6355], ["O", 0.2529, 0.8225, 0.9147], ["O", 0.1864, 0.554, 0.6805], ["Si", 0.0392, 0.8131, 0.7676], ["O", 0.8677, 0.6387, 0.8723], ["Hf", 0.2278, 0.1052, 0.8022], ["O", 0.3341, 0.2188, 0.8411], ["O", 0.5114, 0.6476, 0.6872], ["O", 0.6427, 0.0248, 0.7437], ["O", 0.4497, 0.8471, 0.6757], ["O", 0.5739, 0.5192, 0.7818], ["O", 0.967, 0.4861, 0.6372], ["O", 0.1657, 0.3425, 0.6398], ["O", 0.5127, 0.3726, 0.9142], ["O", 0.6425, 0.078, 0.9054], ["O", 0.6754, 0.3166, 0.9582], ["O", 0.0772, 0.4174, 0.7955], ["Si", 0.9109, 0.3863, 0.8904], ["Si", 0.2076, 0.5481, 0.7804], ["Hf", 0.3317, 0.3969, 0.8669], ["N", 0.4051, 0.9402, 0.7251], ["O", 0.9987, 0.1662, 0.6836], ["O", 0.315, 0.6466, 0.9592], ["Si", 0.304, 0.9378, 0.9414], ["O", 0.3401, 0.1033, 0.9342], ["Hf", 0.2293, 0.9489, 0.7206], ["O", 0.8385, 0.547, 0.6802], ["N", 0.8395, 0.0009, 0.9139], ["O", 0.8533, 0.1554, 0.9615], ["O", 0.9703, 0.1028, 0.8624], ["O", 0.351, 0.2741, 0.7833], ["O", 0.5079, 0.532, 0.6379], ["O", 0.2464, 0.6958, 0.7967], ["Hf", 0.5246, 0.8308, 0.7158], ["Hf", 0.2627, 0.6188, 0.9199], ["O", 0.0308, 0.9878, 0.6399], ["O", 0.8263, 0.1647, 0.8069], ["Hf", 0.0689, 0.7397, 0.8835], ["O", 0.6666, 0.8715, 0.8662], ["N", 0.6245, 0.1564, 0.6913], ["O", 0.7055, 0.9494, 0.6952], ["O", 0.0748, 0.9796, 0.6946], ["Hf", 0.9974, 0.8127, 0.6638], ["O", 0.0918, 0.1823, 0.9293], ["Si", 0.5592, 0.0957, 0.7259], ["O", 0.4572, 0.1365, 0.881], ["Si", 0.9301, 0.1552, 0.933], ["N", 0.4659, 0.7438, 0.9049], ["N", 0.4712, 0.979, 0.954], ["O", 0.6655, 0.8254, 0.9596], ["Si", 0.1889, 0.7856, 0.8148], ["N", 0.529, 0.5656, 0.8653], ["O", 0.8764, 0.5114, 0.7374], ["Hf", 0.0453, 0.0403, 0.8938], ["O", 0.3151, 0.6495, 0.6329], ["O", 0.1523, 0.7295, 0.8472], ["O", 0.1532, 0.8125, 0.635], ["O", 0.9075, 0.0433, 0.7456], ["O", 0.69, 0.7023, 0.9056], ["Hf", 0.8974, 0.9862, 0.7066], ["O", 0.1771, 0.8647, 0.9633], ["Hf", 0.5083, 0.213, 0.6621], ["Si", 0.3165, 0.1181, 0.8683], ["O", 0.0751, 0.1409, 0.809], ["O", 0.9249, 0.3799, 0.6976], ["O", 0.7125, 0.8666, 0.7951], ["O", 0.9904, 0.8515, 0.9093], ["O", 0.2918, 0.4466, 0.9088], ["O", 0.256, 0.2029, 0.8896], ["Hf", 0.8576, 0.4841, 0.9422], ["O", 0.8856, 0.296, 0.8605], ["O", 0.964, 0.9613, 0.9642], ["O", 0.6011, 0.2425, 0.7414], ["O", 0.1525, 0.9833, 0.7629], ["N", 0.6771, 0.3606, 0.6381], ["Hf", 0.189, 0.159, 0.6677], ["O", 0.041, 0.7573, 0.7992], ["O", 0.9249, 0.2683, 0.9108], ["N", 0.3386, 0.1576, 0.6994], ["O", 0.509, 0.0471, 0.6363], ["O", 0.1686, 0.9711, 0.8696], ["N", 0.3339, 0.1795, 0.6394], ["Hf", 0.7364, 0.3751, 0.7117], ["Hf", 0.6618, 0.6047, 0.6709], ["Hf", 0.0586, 0.584, 0.7191], ["O", 0.8214, 0.7858, 0.6872], ["Hf", 0.6783, 0.5307, 0.8874], ["O", 0.0067, 0.482, 0.9627], ["Si", 0.5777, 0.7212, 0.8829], ["Hf", 0.6465, 0.0127, 0.6592], ["O", 0.3018, 0.3599, 0.6866], ["Hf", 0.318, 0.2973, 0.9318], ["Hf", 0.3497, 0.5292, 0.6618]]}, "definitions": "The barrier for holes is the channel's valence edge less the insulator's, and that for electrons is the insulator's conduction edge less the channel's. By our own rule, the glass's valence edge passes over one filled level for every 20 anions, which in oxides usually puts it 0.2 to 0.7 eV under the highest, and with nitrogen can put it further. Its conduction edge passes over up to as many empty levels that are spread over fewer than ten atoms.", "run_times": ["r²SCAN and HSE06 on the channel's crystal (4 atoms): 11 s on 16 vCPUs (Intel Xeon).", "melt, quench and vibrations of the glass with PET-MAD, 6 runs (104 atoms): 2,120 to 2,513 s each on 4 vCPUs (AMD EPYC).", "r²SCAN relaxation of the glass in the DFT code, 6 runs (104 atoms): 270 to 1,382 s each on 16 vCPUs (Intel Xeon).", "levels of the glass in the DFT code, once with HSE06 and twice with dielectric-dependent PBE0, 6 runs (104 atoms): 652 to 1,276 s each on 16 vCPUs (Intel Xeon).", "melt and quench of the insulator on the channel with PET-MAD, 10 runs (289 atoms): 601 to 1,875 s each on 16 vCPUs (AMD EPYC, Intel Xeon).", "r²SCAN relaxation of the stack in the DFT code, 10 runs (379 atoms): 541 to 1,577 s each on 16 vCPUs (Intel Xeon)."]}